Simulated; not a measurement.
{"formula": "Sc2Ga2Al3", "space_group": "C2/m", "property": "optical response and colour of a metal", "method": {"name": "r²SCAN", "program": "dft", "known_error": "In our tests on 21 metals, its reflectance near 633 nm missed the measured one by 4 percentage points in the median, but by 19 to 28 in copper, TiN and AuAl₂, and in an earlier test by 38 in VN."}, "notes": ["The spectrum is that of independent particles, without local fields or spin–orbit coupling. The free electrons' damping isn't calculated, but taken as 0.1 eV. The transitions between bands are smeared by 0.1 eV, and their lifetimes, which would smooth peaks and dips, are left out.", "A reflectance is a flat surface's at normal incidence, and the colour is that of its mirror reflection in daylight. They and ε are means over polarisations. The film is free-standing and has that mean ε, and the sunlight is AM1.5G. The sphere is far smaller than the wavelength, and a value for a range is a mean over photon energy.", "The lowest plasmon is taken as the first energy at which ε₁ rises through zero with an ε₂ under 2, or under 5 if that zero is sharp. The strongest peak of energy loss can lie far higher. Over 8 eV ε₁ often grazes zero, so the plasmon can be many eV wide, and another zero could have counted. Its energy hasn't been tested against measurement."], "values": {"unscreened_plasma_energy_of_free_electrons_eV": 4.24, "least_unscreened_plasma_energy_over_polarisations_eV": 3.53, "polarisation_of_plasmon_and_onset": "in the direction in which the crystal conducts best", "lowest_plasmon_eV": 14.77, "interband_onset_eV": null, "reflectance_percent": {"450 nm": 54, "550 nm": 55, "633 nm": 54, "650 nm": 55}, "permittivity_at_633_nm": {"ε1": 1.3, "ε2": 22}, "interband_ε2": {"0.5 eV": 70, "0.75 eV": 48, "1 eV": 36, "1.25 eV": 28, "1.5 eV": 25, "2 eV": 22, "3 eV": 17, "5 eV": 10}, "colour_CIELAB": {"L*": 79, "a*": -1, "b*": 1, "C*": 1}, "sunlight_absorbed_by_an_opaque_piece_percent": 40, "daylight_through_a_10_nm_film_percent": 20, "width_of_hyperbolic_range_eV": 0.0, "absorption_of_a_small_sphere_in_water_um2_per_um3": {"400 to 700 nm": 13, "700 to 1350 nm": 5.1}, "mean_interband_ε2_from_800_to_2500_nm": 39}, "structure": {"cell": {"a": 9.85, "b": 4.015, "c": 6.371, "beta": 98.23}, "sites": [["Sc", "4i", 0.3851, 0, 0.6765], ["Ga", "4i", 0.0988, 0, 0.6384], ["Al", "2a", 0, 0, 0], ["Al", "4i", 0.3029, 0, 0.137]], "relaxed_in": "r²SCAN", "starting_structure": "a calculated one from the Alexandria database"}, "ground_state": {"method": "r²SCAN", "program": "dft", "energy_above_hull_meV_per_atom": 52, "magnetic_order": "none"}, "notes_on_the_results": {"notes": ["The free electrons' plasma energy is 4.24 eV (4.7 along b, 4.4 perpendicular to the bc plane and 3.5 along c). The plasmon is given for light polarised in the direction in which the crystal conducts best. That polarisation's ε₁ first rises through zero at 1.58 eV, but with an ε₂ of 21 that is too damped to count as a plasmon. The lowest zero that is sharp, or has little loss, is the plasmon at 14.77 eV.", "For light polarised in the direction in which the crystal conducts best, the ε₂ of the transitions between bands is already over 1 at 0.3 eV, the lowest energy that is looked at, so no onset is given. A clear window, in which it stays under 1 just above the plasmon, is looked for only where the plasmon lies under 5 eV.", "At 633 nm, by axis, ε is −0.54 + 23i at 6° from c, 1.3 + 22i nearly perpendicular to the bc plane and 3.0 + 21i along b. Depending on the polarisation, the reflectance runs from 52 to 57%, a contrast of 5 points.", "The absorption of a small sphere of it in water has no strong, clear peak between 0.5 and 5 eV, but rises to 47 μm² per μm³ by 5 eV. The sphere's plasmon needs ε₁ near −3.5 and a small ε₂.", "From 0.68 eV to 2.01 eV, ε₁ is negative for one polarisation and positive for another, and that is the widest of several such stretches. But to count as hyperbolic it has to be larger in size than ε₂ in both, and no such range is 0.05 eV wide. Within that stretch it comes nearest at 1.00 eV, where ε is −23 + 43i at 37° from a and 7.2 + 38i at 29° from c."]}, "run_times": {"this_property": ["r²SCAN single point with independent-particle optics (7 atoms, 576 k-points, 78 bands, k·p interpolation between the k-points): 60 s on 4 vCPUs (AMD EPYC)."]}}